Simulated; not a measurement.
{"formula": "BaZnF4", "space_group": "Cmc2_1", "property": "point defect", "of": {"defect": "Yb on Ba's site"}, "method": {"name": "r²SCAN supercell at one k-point, searched from several starting structures in PBEsol, corrected for its size, and set against HSE06's band edges", "program": "VASP 6.6.1, with our DFT code for the band edges and the permittivity, and pydefect 0.10.1 for the correction", "known_error": "Levels of a 4f shell weren't checked against measurement, but in r²SCAN Eu's lay 1.1 and 2.9 eV nearer the valence band, in two crystals, than an empirical model of spectra puts them; formation energies were 0.5 eV off for Schottky and Frenkel pairs, nearly all in halides, and a like calculation of neutral oxygen vacancies was 0.8 eV off."}, "notes": ["Charges from +2 to −2 were calculated, in a supercell of 48 atoms whose images lie 9.5 Å apart. There, at one mean-value k-point, away from Γ, VASP relaxed 14 defect structures with PBEsol, and then, with r²SCAN, the best at each charge that the defect held. A relaxation stops, often at its first step in the second functional, once it is predicted to gain under 4 meV more in the first or 8 meV in the second, and that gain is counted. One that runs out of steps may have up to 50 meV left. The size correction (after Kumagai and Oba) uses a static permittivity of 9.7 to 16.3 by axis.", "An electron that might trap itself beside it wasn't sought. Only the nearest neighbours are listed, so longer bonds may be left out.", "The remaining notes are on the crystal's structure and ground state.", "The gap of a halide in r²SCAN is typically 25 to 35% too narrow, by our tests."], "caution": "Some of these results are doubtful; see the notes after them.", "structure": {"cell": {"a": 4.212, "b": 14.497, "c": 5.823}, "sites": [["Ba", "4a", 0, 0.1463, 0], ["Zn", "4a", 0, 0.4122, 0.0375], ["F", "4a", 0, 0.0777, 0.5483], ["F", "4a", 0, 0.3012, 0.2394], ["F", "4a", 0, 0.3312, 0.767], ["F", "4a", 0, 0.4718, 0.3615]], "relaxed_in": "r²SCAN", "starting_structure": "a measured one from the Crystallography Open Database"}, "values": {"stable_charges": null, "transition_levels": null, "formation_energy_with_fermi_level_at_valence_band_top_eV": null, "formation_energy_with_fermi_level_in_mid_gap_eV": null}, "ground_state": {"method": "r²SCAN", "program": "our DFT code", "energy_above_hull_meV_per_atom": 2, "magnetic_order": "none"}, "notes_on_the_results": {"notes": ["The band edges are HSE06's, by our DFT code, 7.1 eV apart. Aligned by the mean electrostatic potential, HSE06's valence-band top lies 1.31 eV below r²SCAN's, and its conduction-band bottom 0.45 eV above r²SCAN's, whose gap is 5.37 eV with the supercell's settings. Unless it is said below, a deep level stays put while those edges move, so its depth changes by that edge's shift.", "The defect's levels aren't settled, since at a charge of +2, 0, −1 and −2 a run didn't finish or didn't settle.", "The study goes on without counting those runs of the defect, so none of the numbers below is settled. That leaves no calculated state at a charge of +2, 0 and −1, though one there may be stable. It may lie far lower, so any formation energy below may be far too high, and any charge beyond those that were calculated is a guess. As the Fermi level rises through the gap, the defect's charge goes from 0 to −1, then −2. (0/−1) isn't settled: at a charge of 0, a state that holds its hole may be missing. (−1/−2) isn't settled: at a charge of −1, a state that holds its hole may be missing. It isn't known whether the defect can turn positive.", "At a charge of −2, it has 9 F at 2.37 to 2.94 Å, where Ba had 9 F at 2.64 to 3.00 Å, and lies 0.5 Å off the site.", "Formation energy, not settled: 8.70 eV with the Fermi level in mid-gap (15.38 eV or less at the valence-band top and 1.56 eV at the conduction-band bottom), under the conditions of growth that favour the defect most, with chemical potentials, counted from the elements at 0 K, of −4.98 eV for Yb and −4.64 eV for Ba, in equilibrium with elemental Zn, solid BaF₂ from the Materials Project, solid Ba₆Zn₇F₂₆ from the Materials Project and solid Ba₄Yb₃F₁₇ from the Materials Project. These energies put the crystal 2 meV per atom above its competing phases of other formulas, which is within the functional's error, so it is taken as level with them, which narrows the chemical potentials' range or fixes them.", "At a charge of +2, 0, −1 and −2 at least one starting structure didn't settle, or rearranged the whole cell, and is left out. Where Yb has a partly filled d or f shell, its levels are less sure, since r²SCAN misplaces such a shell. Spin–orbit coupling is left out, though it is strong in the f shell of Yb.", "These further numbers aren't settled. With a calculated band mass of 3.4 free-electron masses, a hydrogen-like model would bind the hole at a charge of −1 by roughly 1.3 eV, though it doesn't hold for so tight an orbit."]}, "run_times": {"this_property": ["Our DFT code, r²SCAN single point (12 atoms, 48 k-points): 11 s on 4 vCPUs (AMD EPYC).", "Our DFT code, HSE06 single point with band energies (12 atoms, 36 k-points, bands at 3 k-points): 51 s on 16 vCPUs (AMD EPYC).", "Our DFT code, r²SCAN single point with band energies (12 atoms, 135 k-points, bands at 4 k-points): 13 s on 4 vCPUs (AMD EPYC).", "Our DFT code, r²SCAN DFPT Γ-point phonons, permittivity and Born charges with their ground state (12 atoms, 48 k-points, further k-points of its own for the field's response): 24 s on 16 vCPUs (AMD EPYC).", "pydefect, finite-size charge corrections, 7 runs: 2 s each on 4 vCPUs (AMD EPYC), summing to 14 s.", "Its runs, timed or not, include those on the perfect crystal, and any on an element, but not those behind its hull of competing phases."]}}